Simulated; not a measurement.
{"formula": "MgZr4Au5", "space_group": "P4/mmm", "property": "relaxed structure and formation energy", "method": {"name": "r²SCAN", "program": "dft", "known_error": "On alloys and other crystals with few anions or none in our tests, it missed measured formation enthalpies by 0.05 eV per atom and volumes by 1.5% on average. Its competing phases and elements may have used any of our builds. Put on one zero, their energies agreed within 0.13 meV per atom in nine of ten, but about one magnetic run in fifty ended in another state."}, "notes": ["A learned potential took the relaxation's first steps, and DFT finished it. No distortion of lower symmetry was looked for, except any that an order of spins or orbitals brings, so the crystal may be unstable against one.", "The hull is built from a list of measured and predicted phases of these elements, in the same method. Most of those were relaxed by a learned potential and then loosely by DFT, which in a few left the potential's cell as it was.", "In our tests the cohesive energies of 22 transition metals missed by 0.4 eV per atom on average, and a compound carries its elements' errors in proportion.", "The states at the Fermi level are averaged over about 0.1 eV.", "A label such as Zr1 counts that element's sites, in the structure's order.", "The formation energy is relative to hcp Mg, ω-Zr (lower in r²SCAN than its usual form) and fcc Au.", "Our list of phases has no other structure of this formula, so none was compared."], "values": {"formation_energy_eV_per_atom": -0.548, "energy_above_hull_meV_per_atom": 69, "cohesive_energy_eV_per_atom": 4.71, "band_gap_eV": 0.0, "states_at_fermi_level_per_eV_per_atom": 0.72, "unenhanced_sommerfeld_coefficient_mJ_per_K2_per_mol_of_atoms": 1.69, "density_g_per_cm3": 11.83, "volume_Å3_per_atom": 19.29, "magnetic_order": "ferrimagnetic", "kind_of_order_is_decided_in_this_method": true, "net_moment_μB_per_formula_unit": 0.03, "dimensions_of_bonding": 3, "is_polar": false, "nearest_neighbours_Å": {"Mg–Au": 2.84, "Zr–Au": 2.96}, "neighbours": {"Mg": "8 Au at 2.84 Å and 4 Mg at 3.16 Å [distorted cuboctahedron]", "Zr1": "8 Au (4 at 2.96 and 4 at 2.99 Å) and 4 Zr at 3.16 Å [cuboctahedron]", "Zr2": "8 Au at 2.99 Å and 4 Zr at 3.16 Å [cuboctahedron]", "Au1": "8 Zr at 2.99 Å and 4 Au at 3.16 Å [cuboctahedron]", "Au2": "4 Mg at 2.84 Å, 4 Zr at 2.96 Å and 4 Au at 3.16 Å", "Au3": "8 Zr at 2.99 Å and 4 Au at 3.16 Å [cuboctahedron]"}, "shortest_distances_of_other_pairs_Å": {"Mg–Zr": 3.69}, "lowest_mixture_of_other_formulas": [{"formula": "ZrAu", "space_group": "P4/nmm", "share_of_atoms": 0.6, "formation_energy_eV_per_atom": -0.599, "structure_is_by_analogy": true}, {"formula": "MgZrAu2", "space_group": "Fm-3m", "share_of_atoms": 0.4, "formation_energy_eV_per_atom": -0.644, "structure_is_from": "the Materials Project"}], "energy_above_that_mixture_meV_per_atom": 69}, "structure": {"cell": {"a": 3.16, "c": 19.319}, "sites": [["Mg", "1a", 0, 0, 0], ["Zr", "2g", 0, 0, 0.1912], ["Zr", "2g", 0, 0, 0.3969], ["Au", "1d", 0.5, 0.5, 0.5], ["Au", "2h", 0.5, 0.5, 0.0905], ["Au", "2h", 0.5, 0.5, 0.2939]], "relaxed_in": "r²SCAN", "before_relaxation": {"source": "a calculated one from the Alexandria database", "space_group": "P4/mmm", "cell": {"a": 3.14, "c": 19.81}, "sites": [["Mg", "1a", 0, 0, 0], ["Zr", "2g", 0, 0, 0.1924], ["Zr", "2g", 0, 0, 0.3975], ["Au", "1d", 0.5, 0.5, 0.5], ["Au", "2h", 0.5, 0.5, 0.0912], ["Au", "2h", 0.5, 0.5, 0.2949]]}}, "notes_on_the_results": {"notes": ["Its opposed Zr moments are equal, as in an antiferromagnet, and it counts as ferrimagnetic only because no symmetry relates their sites. DFT often gives a metal weak moments that the real one lacks, so this one's may not be real.", "Its bands and formation energy have no values with spin–orbit coupling, since the further runs for that didn't find the crystal's magnetic state again. Those runs have no gap, with the coupling or without it."]}, "run_times": {"relaxation_and_ground_state": ["The learned potential PET-MAD, first guess at the structure, which DFT may not use (10 atoms): 10 s on 4 vCPUs (AMD EPYC).", "r²SCAN single point, 5 runs (10 atoms): from 12 s (162 k-points, light settings) to 24 s (484 k-points) on 4 vCPUs (AMD EPYC), summing to 92 s.", "r²SCAN single point, 2 runs (10 atoms, 484 k-points, spin-polarised): 15 to 20 s each on 16 vCPUs (AMD EPYC).", "r²SCAN relaxation (10 atoms, 196 k-points, 6 steps): 25 s on 4 vCPUs (AMD EPYC).", "r²SCAN relaxation, 5 runs (10 atoms): from 19 s (196 k-points, spin-polarised, 4 steps) to 32 s (484 k-points, spin-polarised, 6 steps) on 16 vCPUs (AMD EPYC), summing to 2.0 min.", "r²SCAN single point with band energies (10 atoms, 484 k-points, bands at 147 k-points, spin-polarised): 26 s on 16 vCPUs (AMD EPYC).", "r²SCAN single point with density of states (10 atoms, 98 k-points, 784-point k-mesh for the density of states, spin-polarised): 17 s on 16 vCPUs (AMD EPYC).", "r²SCAN+SOC single point with density of states (10 atoms, 98 k-points, 784-point k-mesh for the density of states): 46 s on 16 vCPUs (AMD EPYC).", "Together these used 73 vCPU-minutes."]}}